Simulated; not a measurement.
{"material": "amorphous SiO₂/largely crystalline HfO₂ with an oxide layer of 50% Al and 50% Dy, at 3.6×10¹⁴ cations/cm²", "family": "thinner and thicker dipole layers between amorphous silica and largely crystalline hafnia", "design": {"dopant": "Al", "codopant": "Dy", "share": 50, "cations": 4}, "added_cations_1e14_per_cm2": {"Al": 1.81, "Dy": 1.81}, "method": "Learned potentials made this structure. NEP89 quenched the two films, and PET-MAD relaxed them, and then, with every mass set to 25 u, melted the middle of the stack at 5000 K, held it at 3200 K for 4.5 ps, cooled it to 1400 K in 9 ps and then to 100 K, and relaxed it. r²SCAN in our DFT code at 500 eV (PAW, Γ point, dipole correction) then relaxed it for up to 12 steps, towards 0.12 eV/Å. Atoms tagged 0 stayed where the potentials put them, and those tagged 2 moved as one body. The undoped stacks' and crystalline oxides' values were calculated beforehand in our DFT code, with the same PAW files. A threshold shift is the vacuum step of a blank, which is the same stack with a layer of HfO₂, less this stack's. The learned potential is poor for open 4f shells, so it melted Y in place of Dy, and only the DFT relaxation tells the two apart. There Dy is trivalent, with its 4f electrons held in the core, so their levels are left out of the gap. The blank's layer has as many cations as this one. What HSE06 adds to the blank is taken from a blank with eight. No cell was tested for whether bonds still join the silica to the hafnia.", "check_against_measurements": "At this dose the method failed its check. With La, Al and Y, mean shifts from the blank were 0.165 V off, where predicting no shift gives 0.166, though the three came out in the measured order. From the stack with no layer, which wasn't the check's zero, they were 0.05 V off. The measured values were interpolated or scaled from other doses, and the other elements and quantities are unchecked at this one. Measured with Al alone, in other stacks: +40 mV for each 10¹⁴/cm² (Suarez-Segovia et al., IEEE Electron Device Letters), and +0.12 V for 0.56 nm of its oxide (Zheng et al., IEEE Transactions on Electron Devices, 2022). Measured with Dy alone, in other stacks: about −0.25 V from a 1 nm cap, of which an unknown share reached the interface (Van Elshocht et al., Journal of Vacuum Science and Technology B 27, 209, 2009).", "limits": "There is no silicon channel, gate metal or fixed charge, and the layer was put at the interface by hand. The potentials have no explicit long-range electrostatics. PET-MAD's energies favour large dipoles more than r²SCAN's do, so it probably exaggerates differences between layers. The slab's free faces can set its gap. The melt's height is fixed by an assumed volume for each oxide, which the added thickness mostly repeats.", "note": "This is one small glass. Its step scatters from glass to glass by 0.6 to 1.2 V, depending on the layer, so only the mean of many is a prediction. A state's shares are as our DFT code divides it among the atoms, and another division would give other shares.", "caution": "Some of these results are doubtful; see the notes after them.", "zero_of_the_shifts": "The blank only adds HfO₂ to HfO₂, which should shift nothing, yet its vacuum step lies 0.21 ± 0.05 V from that of the stack with no layer, for an unknown cause. So the zero of these shifts is unsure by about that much, and those from the blank were mostly more negative than the measured ones. This layer's mean shift is negative from the blank and positive from the stack with no layer, so the calculation doesn't show which way it moves a threshold.", "threshold_shift_of_all_cells_V": {"mean": -0.112, "standard_error": 0.088, "cells": 124, "mean_from_the_stack_with_no_layer": 0.103}, "r2SCAN": {"vacuum_step_hafnia_less_silica_eV": -2.857, "slab_gap_eV": 1.549, "highest_filled_state_shares": {"O": 0.94, "Si": 0.06, "Hf": 0.0, "Al": 0.0, "Dy": 0.0}, "lowest_empty_state_shares": {"O": 0.4, "Si": 0.0, "Hf": 0.6, "Al": 0.0, "Dy": 0.0}, "threshold_shift_V": 1.628, "largest_force_left_eV_per_angstrom": 0.073, "dopants": {"Al": {"effective_coordination_number": 3.89, "oxygen_bond_angstrom": 1.752, "share_of_its_oxygens_on_Si": 0.29, "share_of_its_oxygens_on_Hf": 0.86}, "Dy": {"effective_coordination_number": 5.15, "oxygen_bond_angstrom": 2.266, "share_of_its_oxygens_on_Si": 0.42, "share_of_its_oxygens_on_Hf": 0.75}}, "Si_O_Si_bridges": 43, "oxygens_on_one_Si": 10, "O_O_bonds": 0}, "structure_from_the_learned_potentials": {"cell_angstrom": [10.5, 10.5, 28.0], "elements": "O Si Si O O O Si O O O O Si O Si Si O Si Si O O O Si Si O O O O O O O O O Si O O O Si Si O O O Si O O O O Si O Si O Si O O O O Si O O Si Si O O Si Si O O Si O Si O O O Hf O O Hf O O Hf O O O Hf Hf Hf O O Hf O O Hf O O Hf O O O Hf O O O O O O Hf Hf O O O O O O O O O O O Hf Hf O O O O O O Hf Hf O O Hf O O Hf Hf Hf O O O O Hf O Hf Hf Hf O O O O O Al Dy O Al Dy", "tags": "1101111001111010111110111011011110010100000000110000011001111100100100001221221122211221221112221111111221112112122212211121221222112222211112211111111111", "positions_angstrom": [[1.466, 2.595, 9.91], [2.087, 8.394, 9.563], [0.545, 3.571, 9.008], [0.218, 3.19, 12.188], [10.22, 4.484, 10.011], [0.319, 1.043, 19.001], [5.283, 1.813, 12.008], [4.433, 6.752, 5.421], [5.133, 9.379, 5.917], [8.756, 9.635, 10.876], [4.849, 5.505, 9.633], [9.449, 5.469, 10.975], [8.498, 0.027, 13.533], [8.955, 9.348, 7.057], [5.75, 9.258, 11.941], [5.259, 4.156, 5.477], [0.574, 7.679, 12.052], [8.608, 9.296, 12.426], [1.872, 7.688, 13.039], [5.179, 1.543, 10.425], [8.42, 4.808, 12.063], [8.358, 6.497, 8.311], [3.32, 8.272, 13.507], [6.456, 2.857, 12.446], [3.869, 2.207, 12.598], [4.256, 7.725, 7.858], [8.764, 6.524, 9.908], [0.038, 6.17, 11.95], [6.817, 6.023, 8.235], [5.669, 0.274, 12.688], [9.89, 8.444, 12.926], [7.125, 8.577, 12.569], [5.963, 0.424, 9.562], [9.848, 2.943, 8.033], [9.446, 10.3, 8.271], [4.56, 8.296, 12.449], [4.066, 5.213, 5.855], [0.703, 1.97, 11.235], [5.896, 3.523, 7.887], [5.955, 1.586, 5.962], [10.474, 4.151, 5.744], [6.244, 3.152, 6.341], [1.408, 8.662, 8.094], [2.59, 8.597, 5.854], [10.284, 9.016, 6.132], [8.441, 7.936, 7.631], [6.837, 4.395, 11.93], [9.907, 1.327, 10.497], [6.064, 0.06, 6.575], [7.864, 3.404, 6.155], [1.165, 8.214, 6.561], [2.559, 4.74, 5.407], [1.379, 4.453, 7.91], [7.496, 0.941, 9.509], [1.46, 0.942, 12.208], [1.242, 4.994, 6.359], [0.971, 6.608, 6.39], [2.578, 6.786, 9.502], [9.383, 0.565, 14.825], [8.959, 0.3, 9.738], [5.928, 9.506, 10.381], [6.816, 4.187, 10.297], [9.262, 3.897, 6.819], [3.867, 6.323, 8.648], [3.125, 9.431, 10.113], [5.434, 0.229, 8.075], [4.122, 8.143, 6.26], [0.797, 8.322, 10.623], [6.134, 4.733, 8.948], [9.126, 5.378, 7.461], [7.634, 10.082, 6.418], [3.843, 5.244, 7.454], [4.108, 1.902, 17.11], [5.582, 7.635, 20.776], [5.581, 10.358, 20.583], [0.543, 2.741, 16.462], [9.082, 7.634, 20.775], [7.334, 5.149, 22.537], [2.679, 1.21, 13.79], [3.811, 0.769, 18.874], [9.084, 10.358, 20.583], [0.331, 2.708, 22.587], [9.082, 3.856, 22.164], [8.841, 3.817, 18.711], [9.074, 0.271, 18.142], [3.831, 5.149, 22.538], [9.08, 2.384, 20.775], [3.946, 7.514, 16.773], [3.831, 7.957, 22.59], [7.331, 2.707, 22.593], [9.04, 7.37, 18.197], [0.319, 6.573, 18.983], [7.306, 6.48, 18.96], [9.083, 9.105, 22.166], [0.332, 7.957, 22.589], [0.332, 10.4, 22.54], [9.608, 7.345, 16.24], [1.933, 5.51, 18.412], [5.991, 8.515, 15.182], [3.019, 9.722, 14.128], [6.967, 3.717, 18.551], [4.233, 3.752, 17.772], [7.856, 9.067, 18.286], [0.331, 5.15, 22.538], [2.082, 3.855, 22.164], [6.035, 6.607, 14.498], [3.796, 7.24, 14.678], [8.399, 0.195, 16.08], [7.332, 10.398, 22.54], [2.113, 6.572, 16.771], [5.002, 8.463, 18.095], [9.083, 5.109, 20.58], [5.735, 0.662, 17.054], [2.082, 10.358, 20.583], [5.582, 5.109, 20.582], [5.582, 2.384, 20.777], [7.444, 1.038, 19.037], [5.582, 3.856, 22.164], [7.331, 6.52, 21.064], [8.985, 5.29, 17.451], [9.309, 2.318, 17.441], [0.866, 3.918, 17.996], [2.082, 2.383, 20.775], [7.749, 5.872, 14.869], [3.832, 2.708, 22.59], [3.831, 1.269, 21.066], [5.628, 5.169, 18.338], [7.332, 7.957, 22.592], [2.081, 5.109, 20.581], [2.082, 9.105, 22.165], [0.05, 9.234, 17.897], [2.631, 9.159, 17.026], [0.331, 6.519, 21.063], [5.583, 9.105, 22.166], [0.33, 1.269, 21.065], [2.081, 7.635, 20.773], [3.832, 10.399, 22.541], [2.067, 1.486, 17.053], [10.392, 4.517, 15.185], [1.922, 10.419, 18.434], [1.574, 2.687, 14.65], [7.331, 1.269, 21.066], [3.831, 6.52, 21.064], [6.018, 9.984, 18.603], [5.965, 5.464, 12.779], [0.347, 10.469, 15.082], [4.281, 1.504, 15.169], [3.834, 6.25, 18.829], [9.541, 2.174, 14.718], [0.078, 3.358, 13.848], [0.894, 8.502, 15.833], [5.405, 6.029, 16.465], [9.2, 5.679, 15.731], [6.243, 0.07, 15.02]]}, "structure_after_r2SCAN": {"cell_angstrom": [10.5, 10.5, 28.0], "elements": "O Si Si O O O Si O O O O Si O Si Si O Si Si O O O Si Si O O O O O O O O O Si O O O Si Si O O O Si O O O O Si O Si O Si O O O O Si O O Si Si O O Si Si O O Si O Si O O O Hf O O Hf O O Hf O O O Hf Hf Hf O O Hf O O Hf O O Hf O O O Hf O O O O O O Hf Hf O O O O O O O O O O O Hf Hf O O O O O O Hf Hf O O Hf O O Hf Hf Hf O O O O Hf O Hf Hf Hf O O O O O Al Dy O Al Dy", "tags": "1101111001111010111110111011011110010100000000110000011001111100100100001221221122211221221112221111111221112112122212211121221222112222211112211111111111", "positions_angstrom": [[1.489, 2.54, 9.821], [2.082, 8.363, 9.568], [0.545, 3.571, 9.008], [0.375, 3.186, 12.071], [10.273, 4.517, 10.007], [0.561, 1.177, 18.871], [5.237, 1.782, 11.959], [4.433, 6.752, 5.421], [5.133, 9.379, 5.917], [8.75, 9.63, 10.847], [4.856, 5.508, 9.64], [9.43, 5.433, 10.967], [8.621, 0.106, 13.454], [8.955, 9.348, 7.057], [5.826, 9.26, 11.874], [5.259, 4.156, 5.477], [0.578, 7.622, 11.986], [8.704, 9.328, 12.402], [1.944, 7.518, 12.866], [5.167, 1.532, 10.381], [8.46, 4.651, 12.035], [8.358, 6.497, 8.311], [3.377, 8.126, 13.317], [6.414, 2.808, 12.44], [3.814, 2.125, 12.54], [4.256, 7.725, 7.858], [8.718, 6.489, 9.93], [-0.063, 6.151, 12.017], [6.817, 6.023, 8.235], [5.689, 0.255, 12.62], [9.991, 8.494, 12.905], [7.194, 8.616, 12.634], [5.997, 0.442, 9.533], [9.848, 2.943, 8.033], [9.446, 10.3, 8.271], [4.703, 8.227, 12.363], [4.066, 5.213, 5.855], [0.771, 1.922, 11.158], [5.896, 3.523, 7.887], [5.955, 1.586, 5.962], [10.474, 4.151, 5.744], [6.244, 3.152, 6.341], [1.408, 8.662, 8.094], [2.59, 8.597, 5.854], [10.284, 9.016, 6.132], [8.441, 7.936, 7.631], [6.874, 4.303, 11.887], [9.917, 1.318, 10.504], [6.064, 0.06, 6.575], [7.864, 3.404, 6.155], [1.165, 8.214, 6.561], [2.559, 4.74, 5.407], [1.379, 4.453, 7.91], [7.517, 0.988, 9.508], [1.475, 0.861, 12.142], [1.242, 4.994, 6.359], [0.971, 6.608, 6.39], [2.557, 6.749, 9.474], [9.569, 0.715, 14.681], [8.966, 0.313, 9.72], [6.024, 9.505, 10.329], [6.824, 4.138, 10.271], [9.262, 3.897, 6.819], [3.867, 6.323, 8.648], [3.089, 9.321, 10.261], [5.434, 0.229, 8.075], [4.122, 8.143, 6.26], [0.711, 8.214, 10.536], [6.134, 4.733, 8.948], [9.126, 5.378, 7.461], [7.634, 10.082, 6.418], [3.843, 5.244, 7.454], [4.32, 1.976, 16.912], [5.835, 7.731, 20.621], [5.833, 10.454, 20.427], [0.766, 2.929, 16.307], [9.334, 7.73, 20.619], [7.586, 5.245, 22.382], [2.641, 1.092, 13.737], [4.069, 0.912, 18.716], [9.337, 10.454, 20.428], [0.584, 2.804, 22.432], [9.334, 3.952, 22.009], [9.033, 4.03, 18.543], [9.327, 0.418, 17.994], [4.083, 5.245, 22.382], [9.332, 2.48, 20.619], [4.314, 7.841, 16.463], [4.083, 8.053, 22.434], [7.584, 2.803, 22.438], [9.273, 7.498, 17.993], [0.53, 6.725, 18.821], [7.596, 6.567, 18.8], [9.336, 9.201, 22.011], [0.585, 8.053, 22.434], [0.585, 10.496, 22.385], [9.908, 7.49, 16.06], [2.203, 5.781, 18.211], [5.832, 8.688, 15.171], [2.96, 9.526, 14.031], [7.189, 3.846, 18.432], [4.588, 3.84, 17.438], [8.105, 9.193, 18.107], [0.583, 5.246, 22.382], [2.335, 3.951, 22.009], [6.18, 6.741, 14.24], [3.955, 7.1, 14.441], [8.652, 0.315, 15.969], [7.584, 10.494, 22.384], [2.428, 6.884, 16.63], [5.271, 8.55, 18.0], [9.336, 5.205, 20.425], [5.993, 0.814, 16.897], [2.335, 10.454, 20.427], [5.835, 5.205, 20.426], [5.835, 2.48, 20.622], [7.688, 1.143, 18.884], [5.835, 3.952, 22.009], [7.584, 6.616, 20.909], [9.176, 5.427, 17.194], [9.577, 2.496, 17.346], [1.244, 4.165, 17.717], [2.335, 2.479, 20.62], [7.962, 6.217, 14.646], [4.084, 2.804, 22.435], [4.084, 1.365, 20.91], [5.84, 5.303, 18.116], [7.585, 8.053, 22.436], [2.333, 5.205, 20.426], [2.334, 9.201, 22.01], [0.344, 9.415, 17.697], [2.943, 9.418, 16.839], [0.583, 6.615, 20.908], [5.835, 9.201, 22.011], [0.583, 1.365, 20.909], [2.334, 7.731, 20.618], [4.084, 10.495, 22.386], [2.264, 1.635, 16.915], [10.582, 4.666, 14.988], [2.156, 10.569, 18.275], [1.722, 2.751, 14.498], [7.583, 1.365, 20.911], [4.084, 6.616, 20.908], [6.261, 10.119, 18.44], [6.054, 5.425, 12.725], [0.575, 10.666, 14.875], [4.397, 1.358, 15.012], [4.109, 6.285, 18.752], [9.666, 2.318, 14.567], [0.239, 3.472, 13.698], [1.195, 8.677, 15.652], [5.669, 6.211, 16.28], [9.416, 5.872, 15.486], [6.399, 0.192, 14.869]]}, "notes_on_the_results": {"known_limit": "Where our DFT code holds a lanthanide's 4f shell in the core, it uses pslibrary's PAW files with an added f projector. That projector was set by agreement with VASP, so a repeat in VASP isn't wholly independent. "}, "run_times": ["melt and quench of 2 cells with the learned potential PET-MAD, 64 runs (154 atoms): 1,965 to 4,939 s each on 4 vCPUs (AMD EPYC, Intel Xeon).", "r²SCAN relaxation in our DFT code, 126 runs (154 atoms): 100 to 594 s each on 16 vCPUs (AMD EPYC, Intel Xeon).", "HSE06 single point in our DFT code, 4 runs (154 atoms): 413 to 609 s each on 16 vCPUs (AMD EPYC)."]}